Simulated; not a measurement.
{"formula": "ZrCoSn", "space_group": "P-62m", "property": "magnetic ordering temperature, exchange couplings and magnons", "method": {"name": "r²SCAN linear response, with a classical Monte Carlo", "program": "The DFT code and UppASD 6.0.2"}, "notes": ["The spins are turned slightly, with all the electrons free to relax, and the energy is mapped on E = −Σ J e·e over pairs of unit vectors, so a positive J favours parallel spins.", "The Curie–Weiss temperature is much rougher than an ordering temperature, and can have the wrong sign where couplings compete.", "A coupling's neighbours are the number of such pairs that an atom of its first site has, on average.", "An element's sites are numbered as they come in the structure.", "The values leave out spin–orbit coupling.", "The remaining notes are on the crystal's structure and ground state.", "r²SCAN puts the magnetic metals Cr, Fe and Co too low in energy beside many of their compounds, so one that has been made can seem unstable, most of all where that element is among its competing phases.", "r²SCAN can give a metal moments that are too large, or that the real one lacks, and can choose the wrong order."], "caution": "Some of these results are doubtful; see the notes after them.", "values": {"neel_temperature_K": 356, "mean_field_temperature_K": 520, "curie_weiss_temperature_K": -225, "model_keeps_the_order": true, "magnon_bandwidth_meV": 482, "fastest_magnon_speed_km_per_s": 95, "mean_spins_with_what_they_induce_μB": {"Co2": 0.85}, "chief_couplings": [{"pair": "Co2–Co2", "distance_Å": 3.6, "neighbours": 2, "spins": "parallel", "J_meV": 29.2}, {"pair": "Co2–Co2", "distance_Å": 4.12, "neighbours": 3, "spins": "opposed", "J_meV": -15.6}, {"pair": "Co2–Co2", "distance_Å": 5.47, "neighbours": 6, "spins": "opposed", "J_meV": -7.8}, {"pair": "Co2–Co2", "distance_Å": 7.14, "neighbours": 6, "spins": "parallel", "J_meV": -1.0}, {"pair": "Co2–Co2", "distance_Å": 7.19, "neighbours": 2, "spins": "parallel", "J_meV": -5.8}, {"pair": "Co2–Co2", "distance_Å": 7.99, "neighbours": 12, "spins": "parallel", "J_meV": -0.23}]}, "structure": {"cell": {"a": 7.137, "c": 3.597}, "sites": [["Zr", "3f", 0.3944, 0, 0], ["Co", "1a", 0, 0, 0], ["Co", "2d", "1/3", "2/3", 0.5], ["Sn", "3g", 0.7359, 0, 0.5]], "relaxed_in": "r²SCAN", "starting_structure": "a measured one from the Crystallography Open Database"}, "ground_state": {"method": "r²SCAN", "program": "dft", "energy_above_hull_meV_per_atom": 20, "magnetic_order": "antiferromagnetic"}, "notes_on_the_results": {"notes": ["In this calculation it is a metal.", "All of one atom's couplings add up to: Co2 +134 meV. In such a sum each counts as positive where it favours this order. The model fades them out between 12 and 24 Å, and each sum is of the faded ones, though the chief couplings are given whole. In the model, parallel spins lie 96 meV per spin above this order, with the structure held.", "In the model this order is stable against every small turn, so no spiral, canting or other order lies lower.", "Moments this small change their size as they turn, which the model leaves out, so the temperatures may be wrong by a factor of two or more.", "The magnons are from linear spin-wave theory without anisotropy. The higher magnons would be broadened by the electrons' spin flips. The model holds these small moments at a fixed size, so its magnons may be far off.", "The response is on a k-mesh of 686 points, with a smearing of 0.1 eV.", "A metal's distant couplings converge slowly. In our test on 142 metals of up to 16 atoms, by the force theorem, a k-mesh 1.5 times as fine, with the couplings faded out by 36 Å, changed the mean-field temperature by a median 1%. It changed those stiffnesses and magnon speeds that we would give as values by a median 3%, and one in ten by over 14%, and it reversed the order's stability against small turns in 9 of the metals."]}, "run_times": {"this_property": ["r²SCAN single point (9 atoms, 128 k-points, spin-polarised, light settings): 37 s on 4 vCPUs (AMD EPYC).", "r²SCAN single point with exchange couplings (9 atoms, 686 k-points, spin-polarised): 4.5 min on 8 vCPUs (AMD EPYC).", "UppASD, classical Heisenberg Monte Carlo temperature scan with the model's ground state and spin waves (2 spins and 732 couplings per cell, supercells of some thousands of spins): 5.2 min on 2 vCPUs (AMD EPYC).", "Together these used 49 vCPU-minutes."]}}